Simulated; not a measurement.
{"material": "amorphous As₂₈Ge₁₇Se₅₅", "nominal_atomic_percent": {"As": 28.0, "Ge": 17.0, "Se": 55.0}, "how_its_cells_were_made": "A learned potential (a NEP) cooled 6 melts of about 100 atoms (starting temperature 1200 K) at 0.7 K/ps, under 0.3 GPa, and another, PET-MAD, annealed them. VASP, in r²SCAN+rVV10 without spin, then relaxed each glass's atoms and volume at 0 K. The melts were cooled under a load, which was chosen to bring six trial glasses near their measured densities. So fast a quench leaves more disorder than a real glass has, and the composition may really crystallise or unmix.", "cell": "Number 2 of 6. One cell's values scatter about the glass's.", "atoms_in_the_cell": {"As": 28, "Ge": 17, "Se": 55}, "structure": {"method": "A learned potential's quench, last relaxed in r²SCAN+rVV10 by our DFT code.", "cubic_cell_side_angstrom": 14.165, "positions_angstrom": {"As": [[7.54, 12.5, 5.81], [1.76, 13.33, 1.29], [7.42, 12.96, 10.07], [9.14, 10.61, 13.82], [1.77, 12.3, 6.53], [0.01, 2.01, 1.18], [9.24, 10.66, 6.57], [0.58, 1.91, 9.74], [7.16, 9.56, 8.78], [0.04, 5.15, 9.44], [1.39, 13.78, 10.39], [9.58, 10.76, 11.34], [7.38, 11.02, 1.4], [6.72, 5.49, 12.75], [9.83, 2.82, 0.79], [2.07, 4.65, 10.91], [10.73, 0.65, 0.02], [4.5, 13.17, 13.99], [7.82, 3.34, 4.04], [5.84, 0.45, 11.05], [8.66, 3.06, 12.74], [6.1, 5.19, 4.42], [11.42, 11.42, 0.26], [5.35, 11.41, 6.43], [9.67, 8.33, 0.4], [2.54, 7.36, 2.54], [13.05, 1.04, 13.38], [6.85, 13.72, 13.29]], "Ge": [[6.72, 0.18, 2.46], [13.15, 7.25, 6.86], [12.37, 4.54, 3.16], [5.19, 5.52, 1.34], [2.05, 10.52, 13.04], [3.25, 9.25, 4.92], [9.83, 5.63, 5.86], [11.48, 4.21, 13.82], [11.47, 2.28, 5.6], [13.28, 0.7, 8.22], [7.89, 7.9, 10.5], [12.77, 10.05, 5.56], [9.9, 14.09, 7.49], [6.7, 6.4, 7.56], [2.65, 2.0, 8.41], [0.34, 3.41, 6.5], [1.38, 7.94, 11.44]], "Se": [[11.68, 2.29, 3.07], [6.54, 7.95, 12.46], [13.5, 6.81, 11.05], [0.49, 12.15, 13.72], [9.69, 1.0, 12.03], [12.95, 3.14, 12.28], [11.08, 1.5, 8.8], [2.38, 10.01, 7.01], [4.42, 4.1, 3.06], [3.19, 6.73, 10.56], [5.88, 11.13, 10.07], [5.29, 8.21, 8.14], [0.28, 4.62, 4.27], [8.6, 12.82, 2.45], [13.44, 7.95, 4.64], [1.42, 8.35, 13.77], [12.56, 9.35, 7.83], [13.8, 12.7, 9.09], [11.58, 5.53, 7.46], [11.72, 11.67, 11.99], [13.75, 0.97, 5.92], [8.77, 3.52, 6.27], [12.82, 5.62, 1.07], [14.13, 11.87, 4.86], [5.33, 4.68, 6.65], [4.8, 12.97, 2.25], [3.91, 3.54, 9.75], [2.19, 1.29, 0.27], [4.77, 7.8, 1.71], [2.71, 2.64, 6.15], [10.43, 5.91, 3.62], [1.66, 10.19, 10.7], [5.55, 9.86, 4.62], [7.53, 5.43, 0.88], [10.7, 10.76, 4.61], [3.87, 13.07, 5.43], [4.47, 4.75, 13.41], [10.5, 11.92, 8.22], [14.01, 0.01, 2.49], [4.37, 10.82, 13.5], [6.4, 1.43, 4.46], [7.21, 2.05, 10.06], [3.3, 13.89, 8.86], [6.64, 1.52, 0.49], [10.16, 8.45, 11.1], [10.21, 0.2, 5.22], [1.06, 6.5, 7.74], [8.34, 9.01, 2.35], [8.22, 7.38, 6.0], [3.08, 6.92, 4.87], [11.96, 9.1, 0.72], [7.89, 5.72, 9.51], [9.96, 5.12, 12.21], [2.01, 9.7, 2.94], [7.42, 14.07, 7.78]]}}, "density": {"method": "The volume that VASP's r²SCAN+rVV10 gave after the learned potential's quench.", "known_error": "It was about 4% under the measured density in 32 chalcogenide glasses and films.", "g_per_cm3": 4.48}, "thermal_conductivity": {"method": "Calculated by the harmonic theory of Allen and Feldman, in r²SCAN+rVV10 without spin, by our plane-wave PAW DFT code. That relaxed the cell's atoms again at its volume, to 0.003 eV/Å, and found its force constants by perturbation theory, at 300 eV and Γ. They were interpolated to 4×4×4 wavevectors, with the long-ranged forces of the Born charges. A mode's diffusivity sums its couplings to the others by the heat flux, and we gave that sum's delta function a Gaussian's standard deviation of 0.41 meV, which is four spacings of the lower half of the modes. The modes have Bose–Einstein statistics, and the structure is frozen at every temperature. Anharmonicity, the long free paths of sound waves, any electrons' heat and a film's interfaces are left out.", "known_error": "It usually reads low, and it failed its check on changes. For about 35 chalcogenide glasses and films at room temperature, it gave a median of about 0.75 of the measured value, and 0.6 to 1.15 for eight in ten. Most bulk selenides read about 0.7, as did Ge₂Sb₂Te₅, the best-measured film, while one laboratory's films and two Te-rich glasses mostly read high. It followed the changes among bulk Ge–Ga–Se glasses, but among like tellurides it did worse than assuming none. Other temperatures are unchecked, and many such glasses soften or crystallise below 600 K.", "at_300_k_w_per_m_k": 0.156, "along_x_y_and_z_at_300_k_w_per_m_k": [0.149, 0.169, 0.149], "by_temperature_w_per_m_k": {"100 K": 0.139, "150 K": 0.149, "200 K": 0.153, "250 K": 0.155, "300 K": 0.156, "400 K": 0.157, "500 K": 0.158, "600 K": 0.158}}, "dielectric_response": {"method": "Perturbation theory in r²SCAN+rVV10 by our DFT code, on one shifted k-point, with the ions' part from the harmonic modes at Γ. One soft mode can dominate that part in a cell.", "known_error": "These weren't checked against measurements, and defect levels in a quenched cell's gap can inflate them. In 99 chalcogenide cells the electronic constant was a median 6% above that of a method in VASP, and the static one 9%. In this cell, the program warned that the k-points may be too few for this response.", "electronic_dielectric_constant": 8.2, "static_dielectric_constant": 11.3, "mean_born_charges_e": {"As": 1.1, "Ge": 2.41, "Se": -1.31}}, "run_times": ["r²SCAN+rVV10 relaxation, perturbation theory with a field and Allen–Feldman sums in our DFT code (100 atoms): 1,123 s on 16 vCPUs (AMD EPYC)."]}